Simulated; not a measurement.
{"molecule": "Mo(CO)", "what": "The cross section and rate for the ionisation of carbonylmolybdenum by electrons, with its polarisability, in the gas", "formula": "CMoO", "ligands": {"CO": "carbonyl"}, "about": "Each species is calculated as one molecule in vacuum, in its lowest form found. Molecules are chosen to fill series, and some have never been made.", "series": ["The ions of M(CO), in the gas", "The ions of MoL (L neutral), in the gas", "The ions of MoClₙ(CO), in the gas", "The ions of MoBrₙ(CO), in the gas", "The ions of Mo(CO)ₙ, in the gas"], "method": {"structure": "The lowest form found of the neutral, a quintet, from starts that the learned potential OrbMol-v2 proposed. It was relaxed in ωB97X-D3(BJ), in PySCF.", "cross_section": "The binary-encounter-Bethe (BEB) model of Kim and Rudd (Phys. Rev. A 50, 3954), a formula with no fitted constant, on the binding and kinetic energies of Hartree–Fock orbitals from PySCF 2.15.1. Those are in def2-TZVP. The level with the largest share (86%) of the orbital that ωB97X-D3(BJ)'s ion lacks is moved to ωB97M-V's vertical ionisation energy, as is any that lies above that, and the others keep Hartree–Fock's energies, which are often too deep. The rates depend strongly on those levels, so they're rougher than the peak. It's the total over all the ions that a collision gives, but leaves out excitation followed by autoionisation. Orbitals of like energies are listed together. Atoms beyond Ne have that basis uncontracted, and SBKJC core potentials, after Huo and Kim (Chem. Phys. Lett. 319, 576). Ionisation from those cores is left out.", "on_G₀W₀'s_levels": "The same sum, on ωB97X-D3(BJ)'s orbitals in that basis, with their binding energies from PySCF's G₀W₀ (density-fitted, by analytic continuation), and with no level moved. Each estimates a band of the photoelectron spectrum, without spin–orbit coupling, though beyond about 20 eV a real band often breaks up into satellites. Levels that DFT puts deeper than 40 eV only keep DFT's energies, and are marked so. A level's make-up is Löwdin's, in the free atoms' orbitals. Each spin has levels of its own, which only roughly stand for the ion's multiplets.", "dipole_and_polarisability": "ωB97M-V without its VV10 term, in PySCF, with all electrons in x2c-TZVPPall and diffuse functions. The polarisability is the electronic part alone, from the dipole in small static fields."}, "checks_against_measurements": ["On 1 measured peak cross section of a transition metal's compound, BEB on Hartree–Fock's levels is off by 0.30 Å² (2.0%), but that is too few to judge. BEB on G₀W₀'s levels is off by 9.7%.", "The rates, and the cross sections away from the peak, aren't checked.", "On 23 measured first photoelectron bands of transition metals' compounds (mostly closed shells), G₀W₀ is off by a mean of 0.25 eV (2.6%) and at most 0.7 eV, which passes the limit of 5% that was set beforehand. Their deeper levels aren't checked.", "On 16 measured polarisabilities (of hydrides, halides, three metallocenes and OsO4), ωB97M-V is off by a mean of 0.31 Å³ (3.6%), which passes the limit of 6% that was set beforehand, as do its trends. It had no case like this one, so this counts as unchecked."], "vertical_ionisation_energy_eV": {"ωB97M-V": 6.59, "PBE0-D3(BJ)": 6.81, "r²SCAN-D4": 6.89, "B2GP-PLYP-D3(BJ)": 6.63, "CCSD(T)": 6.69}, "Hartree–Fock_orbitals_[binding_eV,kinetic_eV,electrons]": [[6.9, 42.5, 1, "moved to the ionisation energy"], [7.9, 23.4, 1], [10.3, 51.9, 3], [10.6, 52.3, 1], [14.4, 49.2, 2], [15.3, 50.1, 2], [15.9, 52.2, 1], [16.8, 54.1, 1], [19.4, 67.1, 1], [20.4, 65.4, 1], [38.4, 76.6, 2], [45.1, 51.1, 2], [46.4, 49.4, 1], [52.7, 49.0, 3], [77.6, 33.0, 1], [83.0, 32.1, 1], [306.8, 436.0, 2], [559.6, 794.4, 2]], "BEB_cross_section_Å²": {"8 eV": 0.227, "10 eV": 0.801, "12 eV": 1.58, "15 eV": 2.7, "20 eV": 4.5, "30 eV": 6.82, "50 eV": 8.48, "70 eV": 8.83, "100 eV": 8.59, "200 eV": 6.91, "500 eV": 4.14, "1000 eV": 2.53}, "its_peak": {"eV": 72, "Å²": 8.84}, "BEB_rate_coefficient_for_Maxwellian_electrons_m³_per_s": {"kT = 2 eV": {"value": 9.4e-16, "with_the_methods'_highest_and_lowest_ionisation_energies": [8.4e-16, 9.4e-16]}, "kT = 3 eV": {"value": 4.6e-15, "with_the_methods'_highest_and_lowest_ionisation_energies": [4.3e-15, 4.6e-15]}, "kT = 5 eV": {"value": 2e-14, "with_the_methods'_highest_and_lowest_ionisation_energies": [1.9e-14, 2e-14]}, "kT = 10 eV": {"value": 7.7e-14, "with_the_methods'_highest_and_lowest_ionisation_energies": [7.5e-14, 7.7e-14]}}, "on_G₀W₀'s_levels": {"G₀W₀_levels_[binding_eV,kinetic_eV,electrons,make-up]": [[6.5, 46.3, 1, "61% Mo 4d"], [7.4, 26.8, 1, "53% Mo 5s, 42% Mo 4d"], [7.9, 50.0, 2, "92% Mo 4d"], [8.0, 48.9, 1, "97% Mo 4d"], [8.5, 50.4, 1, "85% Mo 4d"], [14.0, 51.8, 1, "25% C 2p, 25% O 2p"], [14.2, 51.9, 3, "52% O 2p, 29% C 2p"], [14.5, 52.6, 2, "66% O 2p, 30% C 2p"], [17.7, 67.4, 2, "48% O 2p, 22% C 2s"], [33.0, 77.8, 2, "58% O 2s"], [41.8, 50.6, 2, "100% Mo 4p", "DFT's"], [42.7, 49.3, 1, "97% Mo 4p", "DFT's"], [44.9, 49.5, 3, "99% Mo 4p", "DFT's"], [69.4, 33.0, 1, "98% Mo 4s", "DFT's"], [71.7, 32.8, 1, "98% Mo 4s", "DFT's"], [281.4, 435.4, 2, "99% C 1s", "DFT's"], [523.8, 793.7, 2, "100% O 1s", "DFT's"]], "BEB_cross_section_Å²": {"8 eV": 0.341, "10 eV": 1.56, "12 eV": 2.69, "15 eV": 4.13, "20 eV": 6.32, "30 eV": 8.88, "50 eV": 10.6, "70 eV": 10.9, "100 eV": 10.5, "200 eV": 8.27, "500 eV": 4.88, "1000 eV": 2.96}, "its_peak": {"eV": 67, "Å²": 10.9}, "BEB_rate_coefficient_for_Maxwellian_electrons_m³_per_s": {"kT = 2 eV": 1.6e-15, "kT = 3 eV": 7.3e-15, "kT = 5 eV": 2.9e-14, "kT = 10 eV": 1e-13}, "agreement": "Its first level, at 6.45 eV, is 2% below ωB97M-V's vertical ionisation energy without its spin–orbit shift. Its peak is 23% above that on Hartree–Fock's levels, and its rate at kT = 3 eV is 59% above theirs."}, "in_ωB97M-V": {"dipole_moment_D": 4.24, "mean_polarisability_Å³": 12.6}, "atoms_in_ωB97X-D3(BJ)_Å": "Mo 0.000 0.000 0.000; C -1.522 0.774 0.906; O -2.434 1.238 1.453", "run_times": ["ωB97X-D3(BJ) relaxations of a neutral species, with its vibrations, and its single points in four functionals and with spin–orbit coupling, and its ions at that structure, its Hartree–Fock orbitals and its dipole in small fields, in PySCF (3 atoms): 643 s on 4 vCPUs (AMD EPYC).", "ωB97X-D3(BJ) single points of a neutral and its cation, with the neutral's Hartree–Fock orbitals and G0W0 levels, in PySCF (3 atoms): 31 s on 4 vCPUs (Intel Xeon)."]}